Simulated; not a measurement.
{"property": "core-level binding energies and their shifts (XPS)", "surface": "bare monoclinic ZrO₂(-111)", "species": "CO2 (carbon dioxide), adsorbed whole. 2 of its O are each bonded to 1 Zr of the surface; its C is bonded to 1 O and 1 Zr of the surface.", "structure_from": "r²SCAN+rVV10 in our DFT code relaxed it, after a search with a learned potential. It's the lowest structure found in which the adsorbate stays whole, and its reactions, which may lead lower, weren't searched for. In that functional it lies at -1.39 eV from the clean slab and the free adsorbate.", "series": ["Core levels after adsorption of oxidants on bare monoclinic ZrO₂(-111), changing the oxidant", "Core levels after adsorption of CO2 on bare oxides, changing the oxide", "Core levels after adsorption of CO2 on monoclinic ZrO₂(-111), changing how the surface is ended"], "slab": "The slab was cut from the bulk crystal, with 3 trilayers, of which the lowest is held. Its back is bare and relaxed. Here its cell has 74 O, 36 Zr and C in all, on 1.33 nm², which makes 0.75 of the added species per nm².", "definition": "A binding energy is the energy that takes one electron out of that atom's core shell, with the other electrons relaxed and the nuclei held, as in the main line of an X-ray photoelectron spectrum (XPS). It counts from the clean face's vacuum level, with the substrate's own lines held where they are on the clean face, as spectra are aligned in practice. A measured spectrum counts from the sample's Fermi level, and so lies several eV lower, so it's the distances between the lines here, the substrate's included, that compare with one. A shift is this line less the other, so that a positive one is a higher binding energy. Its initial-state part is the change in the depth of the shell's Kohn–Sham level without a hole, and its final-state part is the rest, which is negative where the hole is better screened. Satellites, multiplets and vibrations are left out.", "method": "Plane-wave PAW DFT in VASP 6.6.1, in r²SCAN, HSE06 and PBEsol, all on that one structure, with a cutoff of 450 eV, real-space projectors, Gaussian smearing of 0.05 eV, the Γ point, and the Coulomb kernel cut off across the vacuum. The PAW files are O, Zr_sv and C. Each energy is the difference of two self-consistent total energies, with and without the hole (ΔSCF). The hole is spherical and has no spin, and the rest of the core is frozen. The runs have no spin. The electron leaves the slab. Our own classical correction turns the thin slab, with a hole in every cell, into a thick solid with one hole. It treats the hole as a charge in a layered dielectric (after Komsa and Pasquarello, Phys. Rev. Lett. 110, 095505, 2013), whose permittivity is the slab's own answer to a field in r²SCAN. With a hole the bands' fillings are held, with few or no empty bands, so VASP's warnings of too few bands and of their order are expected. The energy is minimised until a step gains under 3 meV, or for at most 16 steps (twice, if those still gain over 30), in PBEsol from the ground state's orbitals, and then in each other functional from the last one's. That aims at the state which grows out of the ground state, though where the hole pulls an empty level down, electrons can drift into it. Charges are Bader's, from critic2, and count the hole's own. They're only a rough guide to a shift, since a hole makes its atom's basin swell, and the border between two atoms of one element moves easily. So a species' gain of Bader electrons overstates what the hole draws from the slab, most of all where its atom is bonded to the surface. A bond here is a distance within about 0.4 Å of the sum of two covalent radii.", "scale": "The calculation gives only differences, so each functional is made to match one measured line of each element, which no shift depends on: O 1s at 539.9 eV in H2O gas (as given by Ozaki et al., 2016); C 1s at 290.84 eV in CH4 gas (as given by Wang and Chong, 2025); Zr 3d5/2 at 178.8 eV from the Fermi level in zirconium (as given by the X-Ray Data Booklet), with HSE06 made to match r²SCAN on ZrCl4 gas instead. ", "known_errors": "Our lab check was on OH, water and small molecules on oxides, half of them on TiO₂. r²SCAN missed 14 measured shifts between two lines of one element in one sample by 0.30 eV on average, or 11% of their mean size (HSE06 by 0.31 eV and PBEsol by 0.29 eV), and by 1.1 at most, and had the right sign in 14 of the 14 of 0.2 eV or more. It missed 4 distances between lines of unlike elements by 0.34 eV on average, or 0.16% (HSE06 by 0.26 eV and PBEsol by 0.53 eV), and by 0.5 at most. That met our own marks. It had no case like this one, with such a species on this sort of substrate, so these values' errors may be larger. A transition metal's own line in a compound is less sure: r²SCAN missed 6 measured shifts of Ti, Cr, Fe and Co between gases by 0.45 eV on average, or 18% (HSE06 by 0.30 eV). The scale of Zr is set in a metallic crystal, and carries over to other materials less well. On such scales r²SCAN's binding energies of gases were off from measurements by -0.1 to +0.1 eV for Sn, -1.2 to -0.3 eV for Ti, -1.1 to -0.3 eV for Cr, +0.3 to +0.4 eV for Fe and +0.2 to +0.9 eV for Co (at most 0.3%), and no other element was tested. A distance between such a line and another element's has that error too, and shifts between like compounds should be surer. On the molecules by which we chose the PAW files, r²SCAN's shifts differed on average from those of all-electron PySCF, whose whole core relaxes, by 0.03 eV for O (2%; 8 molecules; 0.05 eV in the final-state part alone), 0.05 eV for C (1%; 10 molecules; 0.03 eV in the final-state part alone) and 0.05 eV for Zr (2%; 4 molecules; 0.05 eV in the final-state part alone). In tests on a few insulators and semiconductors, a line moved by 0.03 eV on average and 0.16 at most with the holes twice as far apart, at the same coverage (21 holes, in PBEsol); by 0.03 eV on average and 0.10 at most with a thicker slab (9 holes, in PBEsol); by 0.01 eV on average and 0.08 at most with a finer k-mesh (15 holes, in PBEsol); by 0.03 eV on average and 0.13 at most with a cutoff of 600 eV and exact projectors (9 holes, in r²SCAN). Between our thin slabs of one compound, the distance of the substrate's own lines from each other varies by up to about 0.4 eV (0.7 in SrTiO₃). No shift of a surface species from a free molecule was checked against measurements, and such a one also has the error of the face's vacuum level. The lines are for this coverage, and include the field of the species in the other cells. In three PBEsol tests outside metals, a quarter of the coverage moved a line by 0.14 to 0.37 eV, or 14 to 27% of the species' change to the vacuum level. A line also depends on its structure: bonds 0.02 Å shorter moved one molecule's Hf 4f by 0.22 eV.", "substrate": {"about": "Its own lines are of a hole on one atom near the clean slab's middle, which is only 4 Å under its outermost atoms, moved by their initial-state shifts to the mean of that element's atoms there.", "binding_energy_eV": {"Zr 3d5/2": {"r²SCAN": 186.73, "HSE06": 186.76, "PBEsol": 186.43}, "O 1s": {"r²SCAN": 535.15, "HSE06": 535.18, "PBEsol": 535.34}}, "standard_deviation_of_those_atoms'_levels_in_r²SCAN_eV": {"Zr": 0.09, "O": 0.29}, "electronic_permittivity_in_the_slab's_middle_in_r²SCAN": 4.9, "change_of_the_vacuum_level_from_the_clean_face's_in_r²SCAN_eV": 0.38}, "lines": [{"line": "O 1s", "atom": "O1", "which_is": "O in CO2, bonded to C, and to Zr of the surface", "atoms_like_it_with_itself": 2, "bond_lengths_ang": {"C": [1.27], "surface Zr": [2.28]}, "height_over_the_clean_face's_outermost_heavy_atom_ang": 1.1, "binding_energy_eV": {"r²SCAN": 536.45, "HSE06": 536.47, "PBEsol": 536.52}, "shifts": [{"from": "the substrate's own line", "eV": {"r²SCAN": 1.3, "HSE06": 1.29, "PBEsol": 1.18}, "initial-state_part_in_r²SCAN_eV": 0.15, "final-state_part_in_r²SCAN_eV": 1.15}, {"from": "free CO2's O bonded to C", "eV": {"r²SCAN": -4.99, "HSE06": -4.95, "PBEsol": -4.9}, "initial-state_part_in_r²SCAN_eV": -2.2, "final-state_part_in_r²SCAN_eV": -2.79}], "in_r²SCAN": {"bader_charge_without_and_with_the_hole_e": [-1.23, -0.71], "species'_gain_of_bader_electrons_with_the_hole": 0.37, "range_of_the_like_atoms'_initial-state_shifts_from_this_one_eV": [0.0, 0.11], "correction_for_the_hole's_images_already_included_eV": 2.35}}, {"line": "C 1s", "atom": "C2", "which_is": "C in CO2, bonded to 2 O, and to O and Zr of the surface", "atoms_like_it_with_itself": 1, "bond_lengths_ang": {"O": [1.27, 1.27], "surface O": [1.33], "surface Zr": [2.54]}, "height_over_the_clean_face's_outermost_heavy_atom_ang": 0.7, "doubt": "Its energy was slow to settle, probably as electrons drifted into a level that the hole pulls down. So every functional's value may include some or all of that transfer, and a measured line may be split, or lie higher. ", "binding_energy_eV": {"r²SCAN": 294.55, "HSE06": 294.86, "PBEsol": 294.36}, "shifts": [{"from": "free CO2's C bonded to 2 O", "eV": {"r²SCAN": -3.08, "HSE06": -3.05, "PBEsol": -3.02}, "initial-state_part_in_r²SCAN_eV": -0.09, "final-state_part_in_r²SCAN_eV": -2.99}], "in_r²SCAN": {"bader_charge_without_and_with_the_hole_e": [2.3, 0.95], "species'_gain_of_bader_electrons_with_the_hole": 0.89, "correction_for_the_hole's_images_already_included_eV": 2.32}}, {"line": "Zr 3d5/2", "atom": "Zr3", "which_is": "surface Zr bonded to 6 O, and to O and C of the species", "atoms_like_it_with_itself": 1, "bond_lengths_ang": {"O": [2.08, 2.09, 2.12, 2.2, 2.23, 2.32], "species O": [2.28], "species C": [2.54]}, "height_over_the_clean_face's_outermost_heavy_atom_ang": -0.9, "binding_energy_eV": {"r²SCAN": 186.97, "HSE06": 187.03, "PBEsol": 186.65}, "shifts": [{"from": "the substrate's own line", "eV": {"r²SCAN": 0.24, "HSE06": 0.27, "PBEsol": 0.22}, "initial-state_part_in_r²SCAN_eV": 0.16, "final-state_part_in_r²SCAN_eV": 0.08}], "in_r²SCAN": {"bader_charge_without_and_with_the_hole_e": [2.66, 2.69], "correction_for_the_hole's_images_already_included_eV": 2.14}}, {"line": "O 1s", "atom": "O4", "which_is": "surface O bonded to 2 Zr, and to C of the species", "atoms_like_it_with_itself": 1, "bond_lengths_ang": {"Zr": [2.16, 2.32], "species C": [1.33]}, "height_over_the_clean_face's_outermost_heavy_atom_ang": 0.1, "binding_energy_eV": {"r²SCAN": 536.83, "HSE06": 536.87, "PBEsol": 536.9}, "shifts": [{"from": "the substrate's own line", "eV": {"r²SCAN": 1.68, "HSE06": 1.69, "PBEsol": 1.56}, "initial-state_part_in_r²SCAN_eV": 0.74, "final-state_part_in_r²SCAN_eV": 0.94}], "in_r²SCAN": {"bader_charge_without_and_with_the_hole_e": [-1.27, -0.75], "correction_for_the_hole's_images_already_included_eV": 2.25}}, {"line": "Zr 3d5/2", "atom": "Zr5", "which_is": "surface Zr bonded to 6 O, and to O of the species", "atoms_like_it_with_itself": 1, "bond_lengths_ang": {"O": [2.12, 2.13, 2.14, 2.16, 2.17, 2.25], "species O": [2.22]}, "height_over_the_clean_face's_outermost_heavy_atom_ang": -1.3, "binding_energy_eV": {"r²SCAN": 186.81, "HSE06": 186.86, "PBEsol": 186.49}, "shifts": [{"from": "the substrate's own line", "eV": {"r²SCAN": 0.08, "HSE06": 0.1, "PBEsol": 0.07}, "initial-state_part_in_r²SCAN_eV": 0.01, "final-state_part_in_r²SCAN_eV": 0.07}], "in_r²SCAN": {"bader_charge_without_and_with_the_hole_e": [2.66, 2.7], "correction_for_the_hole's_images_already_included_eV": 2.11}}], "agreement_of_the_functionals": {"shifts_whose_sign_they_agree_on": 5, "shifts_whose_sign_they_disagree_on": 0, "other_shifts_within_0.1_eV_of_zero_in_one_or_more": 1, "their_mean_span": "0.08 eV, or 4% of the shifts' mean size"}, "clean_face's_top_atoms'_binding_energies_in_r²SCAN_eV": ["O bonded to 2 Zr, 0.0 Å deep: 534.21", "Zr bonded to 6 O, 1.4 Å deep: 186.75", "O bonded to 3 Zr, 0.4 Å deep: 534.88", "Zr bonded to 7 O, 1.4 Å deep: 186.50", "O bonded to 4 Zr, 2.1 Å deep: 535.05", "O bonded to 3 Zr, 0.9 Å deep: 534.73", "O bonded to 3 Zr, 2.5 Å deep: 534.99"], "structure": {"about": "In Å, with z along the outward normal. The atoms with lines are numbered, and the rest of the species and the slab's nearest atoms follow.", "cell_ang": [[11.97, 0.0, 0.0], [-4.981, 11.115, 0.0], [0.0, 0.0, 20.0]], "atoms": ["O1 0.00 0.00 0.00", "C2 1.15 -0.31 -0.43", "Zr3 -0.79 -0.70 -2.02", "O4 1.16 -1.49 -1.06", "Zr5 2.54 1.40 -2.42", "O 2.17 0.43 -0.46", "O 0.50 0.84 -2.54", "O 0.24 -1.73 -3.52", "O -2.52 -0.66 -3.26", "O 3.00 -0.57 -3.08", "O 1.42 3.20 -2.11", "O 3.73 3.02 -3.21", "Zr 2.08 -2.55 -2.70", "O 4.58 1.04 -1.76", "O -1.84 1.19 -1.61", "O -1.87 -2.62 -1.62", "O 2.21 1.40 -4.64", "O 0.82 -4.10 -2.11", "O 3.87 -2.59 -1.60", "Zr -3.76 -2.25 -2.53", "Zr -0.60 2.68 -2.32", "Zr 3.35 -0.42 -5.17", "Zr 5.06 -0.99 -2.27", "Zr 2.64 4.90 -2.53", "Zr 5.65 2.96 -2.03", "Zr 3.50 3.01 -5.38", "Zr -3.71 1.27 -2.56"]}, "run_times": ["the ground state of a slab in VASP, in PBEsol and then r²SCAN and then HSE06, with its answer to a field (111 atoms): 2,351 s on 16 vCPUs (AMD EPYC).", "a core hole of a slab in VASP, in PBEsol and then r²SCAN and then HSE06, 5 runs (111 atoms): 1,253 to 2,359 s each on 16 vCPUs (AMD EPYC, Intel Xeon)."]}